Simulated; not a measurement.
{"step": "CH2OH* → CHOH* + H*", "face": "TaSi₂(10-12)", "about": "Part of a network of reactions for the thermal atomic layer deposition of TaSi2 on itself. The slab was cut from the crystal at rev-vdW-DF2's lattice (a = 4.800, c = 6.586 Å), and is 7.6 Å thick, with its lowest 52% of atoms held and Si outermost. In rev-vdW-DF2 it had the lowest surface energy of 24 endings of 6 low-index faces that aren't polar, each in its smallest cell, at chemical potentials midway between those of the film's equilibria with its two neighbouring solids. In rev-vdW-DF2's tests of this slab with Cl, CO and an adatom, a finer k-mesh than the energies' moved an energy of adsorption by up to 0.009 eV (0.6%), a wider cell (where the site was the same) by 0.01 eV (0.7%), and more held layers by 0.06 eV (3.8%), where the percentages are of those energies' mean size.", "method": "Plane-wave PAW DFT in our DFT code. rev-vdW-DF2 made the structures and vibrations, from starts that learned potentials proposed, and r²SCAN+rVV10, optB88-vdW and RPBE are single points on those structures. optB88-vdW is close kin to rev-vdW-DF2, so their agreement shows little, and RPBE has no dispersion, so it binds large fragments too weakly. A star marks what is adsorbed. Each fragment is alone in its cell on a clean face, where a film that grows is crowded and rough. Energies are electronic, with no zero-point energy unless they say so. The slab is Ta27Si60, with its lowest 45 atoms held, in a cell of 1.53 nm² by 22.5 Å, with a dipole correction. Its k-mesh is 2×2 shifted for structures and 3×3 shifted for energies, which are extrapolated from a Gaussian smearing of 0.2 eV. Each energy had a search for lower electronic states. rev-vdW-DF2's also tested for a magnet, and the other methods have spin only where it found one. Wavenumbers are with the slab held still, so by the reduced mass the stretch of a bond to one of its atoms is too low, by up to about half where that atom is much the lighter. Reactants and products are each at their lowest found, and apart, from runs that aren't among those timed here. Atoms count as bonded within 1.22 times the sum of their covalent radii plus 0.1 Å, and hollows of different stacking aren't told apart.", "search": "The learned potential PET-MAD began 18 scans and 40 guesses with the bonds half made, and refined the lowest, which it also tried at 24 other places. Another learned potential climbed from 32 copies of the lowest tops. DFT tried 3 of the lowest paths, and a lower one may exist. Moves between sites and conformers are taken to be faster than the step. One calculator jumped between all these structures, which is the likely cause of any warning on its trajectory's energy.", "known_errors": ["Against 15 barriers of small molecules on Ru, Rh, Ir and NiAl, derived from measurements (three are those of functionals that match molecular beams, one of them RPBE), the mean absolute error was 0.41 eV (46% of the mean size) in rev-vdW-DF2, 0.50 (55%) in r²SCAN+rVV10, 0.35 (39%) in optB88-vdW and 0.16 (18%) in RPBE. On average rev-vdW-DF2 put the 7 from the gas 0.56 eV (77%) too low, the 5 splittings on the surface 0.29 eV (31%) too low and the 3 recombinations 0.28 eV (22%) too high. In rev-vdW-DF2, 29 differences between them of over 0.2 eV (0.87 on average) were 58% off, and 86% had the right sign. So rev-vdW-DF2 missed our pass mark (0.2 eV and 25%, with differences under 50% off and 85% right in sign). RPBE met it. Trends between faces are barely tested. No measured case had a halogen, a precursor or a large ligand, or was on Mo or a silicide.", "A random 162 steps were searched again on PET-MAD alone, about three times as hard and from another seed. In rev-vdW-DF2 its top was over 0.1 eV lower (about 14% of a typical barrier) in 24, and that much higher in 11. Only 10 of the lower ones were converged saddles that lead to the products, and those were at most 0.5 eV lower.", "As a test of the program alone, VASP made r²SCAN+rVV10 single points on the same structures for 1099 steps of smaller fragments without spin. Its barriers differed from our DFT code's by a mean 0.004 eV (0.6% of their mean size), and by at most 0.03."], "outcome": "The top is a saddle that was converged on DFT's forces, with a negative curvature along its mode. DFT relaxations from its two sides gave the structures before and after it. Those could stop at 0.05 eV/Å, so either may be a shelf and no true minimum.", "top_above_the_reactants_eV": {"rev-vdW-DF2": 1.14, "r²SCAN+rVV10": 1.28, "optB88-vdW": 1.2, "RPBE": 1.09, "range": "0.19 eV, 16% of their mean size (0.14 eV without RPBE)"}, "reaction_energy_eV": {"rev-vdW-DF2": 0.41, "r²SCAN+rVV10": 0.43, "optB88-vdW": 0.42, "RPBE": 0.57, "range": "0.16 eV, 35% of their mean size (0.02 eV without RPBE)", "signs": "agree"}, "rates": {"about": "By transition-state theory, at kT/h over the highest in free energy of the top and the two sides, with no tunnelling, diffusion or count of equivalent paths. Where two fragments meet, a constant is per site, and is to be multiplied by both coverages. The adsorbate's atoms vibrate harmonically on a rigid slab, with imaginary modes and those under 50 cm⁻¹ raised to that, which understates the entropy of what is loosely bound.", "°C": [200, 300, 400], "forward": {"rev-vdW-DF2_zero_point_change_to_the_top_eV": -0.18, "rev-vdW-DF2_prefactor_over_the_top_at_300_°C_per_s": "1.2e+13", "log10_rate_constant_per_s": {"rev-vdW-DF2": [2.8, 4.6, 6.0], "r²SCAN+rVV10": [1.3, 3.4, 4.9], "optB88-vdW": [2.1, 4.1, 5.5], "RPBE": [3.2, 5.0, 6.3], "range": [1.9, 1.6, 1.4], "range_without_RPBE": [1.5, 1.2, 1.1]}}, "backward": {"rev-vdW-DF2_zero_point_change_to_the_top_eV": -0.03, "rev-vdW-DF2_prefactor_over_the_top_at_300_°C_per_s": "2.4e+13", "log10_rate_constant_per_s": {"rev-vdW-DF2": [5.9, 7.3, 8.2], "r²SCAN+rVV10": [4.6, 6.2, 7.3], "optB88-vdW": [5.3, 6.8, 7.8], "RPBE": [8.0, 9.0, 9.7], "range": [3.4, 2.8, 2.4], "range_without_RPBE": [1.3, 1.1, 0.9]}}}, "in_rev-vdW-DF2": {"apart": {"CH2OH*": "C to 1 Si; O to 1 Ta", "CHOH*": "C to 1 Si and 2 Ta; O to 1 Ta", "H*": "H to 1 Si and 1 Ta"}, "along_the_path": {"before": {"eV_against_the_top_on_the_structures_mesh": -0.61, "parting_C1–H3_Å": 1.15, "bonded": "C to 1 Si; H to 1 Ta"}, "top": {"eV_against_the_top_on_the_structures_mesh": 0.0, "parting_C1–H3_Å": 1.77, "bonded": "C to 1 Si and 1 Ta; H to 1 Ta"}, "after": {"eV_against_the_top_on_the_structures_mesh": -0.3, "parting_C1–H3_Å": 2.57, "bonded": "C to 1 Si and 1 Ta; H to 1 Si and 1 Ta"}}, "at_the_top": {"bonds_to_the_slab_Å": {"C1–Si(s)": [1.93], "C1–Ta(s)": [2.5], "H3–Ta(s)": [1.84]}, "own_bonds_Å": {"C1–H2": 1.1, "C1–O4": 1.38, "O4–H5": 0.99}, "bader_charge_e": -0.96, "bader_charges_e": {"C1": -0.24, "H2": 0.06, "H3": -0.24, "O4": -1.05, "H5": 0.51}, "work_function_eV": {"clean": 4.94, "with_it": 4.97}, "d_band_centre_of_the_bonded_atoms_when_clean_eV": 0.61, "largest_move_of_a_slab_atom_Å": 0.15, "wavenumbers_cm-1": "825i 125 160 272 313 447 515 604 887 1042 1170 1349 1668 3005 3304", "structure_Å": "C1 0.00 0.00 0.95; H2 0.74 -0.36 1.67; H3 -0.61 -1.62 0.58; O4 -1.14 0.36 1.64; H5 -1.82 0.67 1.00; Ta(s) -0.07 -1.34 -1.16; Si(s) 0.76 1.21 -0.36"}}, "notes_on_the_results": {"doubts": ["CHOH* moves an atom of the slab by 1.13 Å, so it doesn't simply lie on the face as that was cut."]}, "run_times": ["a search for a fragment's poses with the learned potential PET-MAD (92 atoms): 179 s on 16 vCPUs (AMD EPYC).", "a search for a step's saddles with the learned potential PET-MAD (92 atoms): 1,719 s on 16 vCPUs (Intel Xeon).", "rev-vdW-DF2 search for a saddle and its ends in our DFT code, with the learned potential PET-MAD choosing the steps (92 atoms): 1,092 s on 16 vCPUs (Intel Xeon).", "rev-vdW-DF2 relaxation of a slab in our DFT code (87 atoms): 36 s on 16 vCPUs (AMD EPYC).", "rev-vdW-DF2 single point on a slab in our DFT code, with a search for lower electronic states, 3 runs (87 to 92 atoms): 24 to 303 s each on 16 vCPUs (AMD EPYC).", "r²SCAN+rVV10 single point on a slab in our DFT code, with a search for lower electronic states, 2 runs (87 to 92 atoms): 109 to 267 s each on 16 vCPUs (AMD EPYC, Intel Xeon).", "optB88-vdW single point on a slab in our DFT code, with a search for lower electronic states, 2 runs (87 to 92 atoms): 45 to 72 s each on 16 vCPUs (AMD EPYC).", "RPBE single point on a slab in our DFT code, with a search for lower electronic states, 2 runs (87 to 92 atoms): 39 to 67 s each on 16 vCPUs (AMD EPYC).", "searches for saddles and their ends with a learned potential, and not DFT (92 atoms): 23 s on one shared H100.", "rev-vdW-DF2 force constants of an adsorbate by finite differences in our DFT code (92 atoms): 506 s on 16 vCPUs (AMD EPYC)."]}